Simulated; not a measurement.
{"formula": "La2PdN", "space_group": "Cmcm", "property": "plasma frequency and Fermi velocity", "method": {"name": "r²SCAN", "program": "The DFT code and BoltzTraP2 26.3.1", "known_error": "In our tests on 28 metals, its plasma frequencies missed the measured ones by 13% in the median and were mostly too high, most of all in the magnets Fe and FeSn, at 1.7 and 2.6 times the measured."}, "notes": ["BoltzTraP2 interpolated the bands from 1440 irreducible k-points. The sums over the Fermi surface are at 300 K, without spin–orbit coupling. The plasma frequency is Drude's, unscreened. All electrons are taken to have one mean free path λ, which isn't calculated. Correlations that make electrons heavier are left out."], "values": {"plasma_frequency_eV": 3.53, "rms_fermi_velocity_1e5_m_per_s": 4.53, "resistivity_times_mean_free_path_1e-16_ohm_m2": 19.1, "lowest_plasma_frequency_eV": 1.77, "highest_plasma_frequency_eV": 4.55, "resistivity_times_mean_free_path_along_best_axis_1e-16_ohm_m2": 12.1, "resistivity_times_mean_free_path_along_worst_axis_1e-16_ohm_m2": 60.3}, "structure": {"cell": {"a": 3.913, "b": 22.632, "c": 3.962}, "sites": [["La", "4c", 0, 0.0842, 0.25], ["La", "4c", 0, 0.3019, 0.25], ["Pd", "4c", 0, 0.4573, 0.25], ["N", "4c", 0, 0.1946, 0.25]], "relaxed_in": "r²SCAN", "starting_structure": "a calculated one from the Alexandria database"}, "ground_state": {"method": "r²SCAN", "program": "dft", "energy_above_hull_meV_per_atom": 56, "magnetic_order": "none"}, "notes_on_the_results": {"notes": ["The plasma frequency is 4.55 eV along c, 3.68 along a and 1.77 along b, with a root mean square of 3.53. On their own k-mesh, these sums have 0.51 states per eV and atom at the Fermi level.", "The resistivity times λ is 12.1 × 10⁻¹⁶ Ω m² along c, 17.1 along a and 60.3 along b, with a harmonic mean of 19.1."]}, "run_times": {"this_property": ["r²SCAN single point with band energies (8 atoms, 240 k-points, bands at 96 k-points): 23 s on 4 vCPUs (AMD EPYC).", "r²SCAN single point with band energies, 6 runs (8 atoms, 240 k-points): from 14 s (bands at 258 k-points) to 32 s (bands at 1,440 k-points) on 16 vCPUs (AMD EPYC), summing to 2.0 min.", "BoltzTraP2, band interpolation and Boltzmann transport, 4 runs (8 atoms, 4 bands): from 3 s (96 irreducible k-points) to 13 s (1,440 irreducible k-points) on 4 vCPUs (AMD EPYC), summing to 24 s.", "Together these used 35 vCPU-minutes."]}}